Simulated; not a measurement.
{"material": "GaN with Be on 25% of the cation sites and Sn on 25% of the cation sites, stress-free", "series": ["GaN with 12 Be on cation sites and 12 X on cation sites, in a cell of 48 formula units, stress-free: the element X changes", "GaN with n Be on cation sites and n Sn on cation sites, in a cell of 48 formula units, stress-free: the number n changes", "GaN with 12 X on cation sites and 12 Sn on cation sites, in a cell of 48 formula units, stress-free: the element X changes"], "method": "Plane-wave PAW DFT in our DFT code, with static nuclei, in a neutral periodic cell of 48 formula units, Ga24Be12Sn12N48. Structures were searched with the learned potential PET-MAD, which also proposed the steps, and relaxed on r²SCAN+rVV10's forces at the k-point (¼, ¼, ¼). Values in r²SCAN, PBEsol and LDA are each relaxed again in that functional, on its own lattice, and HSE06's are single points on the r²SCAN+rVV10 structures. Energies, gaps and charges are taken on four k-points that include Γ, after a search for lower electronic states, which also tries spin in the main method, and in the others if the gap is narrow. A gap is between the last filled and the first empty level there, a defect's included. The smooth cutoff is centred at 570 eV, or 510 eV in HSE06. The cell's size and c/a are free, and it keeps its hexagonal shape. The cations are in one fixed quasi-random arrangement. Coordinations are Hoppe's effective ones, with their weighted bond lengths. The dopants' and vacancies' sites aren't searched again in the reversed state, so it can differ in energy. Uniform reversal is a climbing elastic band on which the columns of atoms along c are held in step. The atoms are otherwise free. A barrier is its top over the starting state. That top wasn't tested for a second unstable direction, so a lower way may lie beside it. The polarisation is half the charge that a reversal moves along c, by Berry phases. Those phases, and the images' and the reversed state's energies, are at (¼, ¼, ¼). The steepest slope is the field along c at which the band's own path would run downhill throughout. Nothing is relaxed in a field, so it only estimates the intrinsic coercive field. Real films switch by nuclei and moving walls, at lower fields. The free path holds no atoms, and its barrier depends on the cell's size. It was searched with PET-MAD, on which its way between the saddles rests. The other methods have only the saddle that is highest in the main one.", "known_errors": ["The checks against measurements give mean differences, for r²SCAN+rVV10 unless another method is named. Our marks were set beforehand. A value's is in brackets, and changes between compositions or stresses have to be within 50% of their size, with 80% going the right way.", "The polarisation, against the remanent one of AlScN, AlBN, AlYN, AlGdN, GaScN and ZnMgO films: 7% off on 15 values (mark 10%); the changes are 37% off; 6 of 6 go the right way. This met our marks.", "The steepest slope of a uniform reversal's energy against its polarisation, in stress-free cells, against alloy films' coercive fields: 4.0 times as large on 9 values (mark 50%). This missed our marks. In clamped AlScN it's 6 times. Films switch by nuclei and moving walls.", "That slope's relative changes, against those of coercive fields: the changes are 39% off; 12 of 14 go the right way. This met our marks.", "Barriers have no measured values. Other dopants weren't checked, nor the effects of vacancies.", "VASP's r²SCAN+rVV10 differs by 1% on 6 barriers (of 228 meV per formula unit on average).", "In undoped crystals, on 24 barriers (of 409 meV per formula unit on average), the differences from the RPA are 3% for r²SCAN+rVV10, 4% for r²SCAN, 8% for PBEsol, 4% for LDA and 2% for HSE06.", "The free path is searched twice, the second time harder, and the lower sound one is kept. ", "Our DFT code warns that the Berry phases' mesh is coarse, but 2×2×4 k-points changed 7 polarisations by 0.2% at most.", "Another quasi-random arrangement of the dopants changed 12 uniform barriers by 4% on average, and 19 meV per formula unit at most."], "starting_state": {"r²SCAN+rVV10": {"a_A": 3.176, "c_A": 5.135, "c_over_a": 1.617, "mean_u": 0.3781, "least_and_most_buckling_of_a_column_A": [0.48, 0.78], "volume_per_cation_site_A3": 22.43, "by_element": {"Ga": {"coordination": 3.9, "bond_A": 1.947, "bader_charge_e": 1.64}, "Be": {"coordination": 3.8, "bond_A": 1.802, "bader_charge_e": 1.73}, "Sn": {"coordination": 4.0, "bond_A": 2.052, "bader_charge_e": 2.02}, "N": {"coordination": 3.8, "bond_A": 1.925, "bader_charge_e": -1.76}}}, "gap_eV": {"r²SCAN+rVV10": 1.45, "HSE06": 2.25}}, "uniform_reversal": {"by the layered hexagonal structure": {"motion": "Each buckled layer flattens, and buckles the other way.", "barrier_meV_per_formula_unit": {"r²SCAN+rVV10": 354.1, "r²SCAN": 352.5, "PBEsol": 342.7, "LDA": 356.6, "HSE06": 354.0}, "polarisation_uC_per_cm2": {"r²SCAN+rVV10": 132.5, "r²SCAN": 131.8, "PBEsol": 132.7, "LDA": 135.2}, "steepest_slope_as_a_field_there_and_back_MV_per_cm": {"r²SCAN+rVV10": [31.0, 30.0], "r²SCAN": [30.7, 30.2], "PBEsol": [30.1, 29.3], "LDA": [31.7, 30.7]}, "reversed_state's_energy_meV_per_formula_unit": {"r²SCAN+rVV10": 12.4, "r²SCAN": 12.3, "PBEsol": 11.8, "LDA": 12.2}, "r²SCAN+rVV10": {"anions'_mean_travel_against_the_cations_A": 1.254, "effective_charge_of_an_anion_over_that_travel_e": -2.96, "images": {"charge_switched_uC_per_cm2": [0.0, 5.1, 16.6, 36.6, 63.7, 96.4, 132.9, 174.3, 211.0, 237.8, 254.1, 262.1, 264.9], "energy_meV_per_formula_unit": [0.0, 9.0, 45.8, 128.0, 238.1, 324.9, 355.0, 316.9, 209.9, 100.6, 39.2, 16.2, 12.4], "largest_force_left_eV_per_A": 0.06}}, "top": {"r²SCAN+rVV10": {"a_A": 3.27, "c_A": 4.886, "c_over_a": 1.494, "mean_u": 0.5013, "least_and_most_buckling_of_a_column_A": [-0.02, 0.0], "volume_per_cation_site_A3": 22.63, "by_element": {"Ga": {"coordination": 3.5, "bond_A": 1.93, "bader_charge_e": 1.67}, "Be": {"coordination": 3.0, "bond_A": 1.717, "bader_charge_e": 1.74}, "Sn": {"coordination": 4.2, "bond_A": 2.078, "bader_charge_e": 2.1}, "N": {"coordination": 3.0, "bond_A": 1.878, "bader_charge_e": -1.79}}}, "gap_eV": {"r²SCAN+rVV10": 0.55, "HSE06": 1.32}}}}, "lowest_free_path_found": {"search": "PET-MAD relaxed 10 paths, towards 1 reversed state. The one that was kept, by its r²SCAN+rVV10 top, began as the route by the layered hexagonal structure, taken by single columns. It has 14 high summits in PET-MAD, of which r²SCAN+rVV10 refined 1.", "barrier_meV_per_formula_unit": {"r²SCAN+rVV10": 91.6, "r²SCAN": 84.9, "PBEsol": 88.7, "LDA": 95.0, "HSE06": 82.6}, "r²SCAN+rVV10": {"barrier_eV_per_cell": 4.4, "barrier_over_the_lowest_uniform_one": 0.26, "columns_at_the_top": {"under a fifth of the way": 8, "on their way": 2, "over four fifths of the way": 14}}, "top": {"r²SCAN+rVV10": {"a_A": 3.174, "c_A": 5.285, "c_over_a": 1.665, "mean_u": 0.5319, "least_and_most_buckling_of_a_column_A": [-0.77, 0.88], "volume_per_cation_site_A3": 23.05, "by_element": {"Ga": {"coordination": 3.9, "bond_A": 1.943, "bader_charge_e": 1.65}, "Be": {"coordination": 3.6, "bond_A": 1.783, "bader_charge_e": 1.73}, "Sn": {"coordination": 4.0, "bond_A": 2.049, "bader_charge_e": 2.03}, "N": {"coordination": 3.7, "bond_A": 1.92, "bader_charge_e": -1.77}}}, "gap_eV": {"r²SCAN+rVV10": 0.86, "HSE06": 1.64}}}, "changes": {"from": "GaN, stress-free", "the barrier to uniform reversal by the layered hexagonal structure, in meV per formula unit": {"r²SCAN+rVV10": -136.1, "r²SCAN": -142.9, "PBEsol": -125.4, "LDA": -130.4, "HSE06": -135.7, "methods_agree_on_the_sign": "yes"}, "the barrier on the lowest free path found, in meV per formula unit": {"r²SCAN+rVV10": -34.6, "r²SCAN": -35.1, "PBEsol": -29.8, "LDA": -31.6, "HSE06": -33.8, "methods_agree_on_the_sign": "yes"}, "the polarisation that reverses by the layered hexagonal structure, in μC/cm²": {"r²SCAN+rVV10": -1.7, "r²SCAN": -1.7, "PBEsol": -1.0, "LDA": -1.4, "methods_agree_on_the_sign": "yes"}}, "r²SCAN+rVV10_structure_at_the_top_by_the_layered_hexagonal_structure": {"cell_A": [[9.81, 0.0, 0.0], [0.0, 11.328, 0.0], [0.0, 0.0, 9.773]], "fractional_positions": {"Ga": "0.0104 0.0048 0.9729; 0.1710 0.2506 0.9770; 0.0102 0.0038 0.4671; 0.1682 0.2415 0.4642; 0.0143 0.1709 0.7247; 0.1852 0.4093 0.7288; 0.0063 0.6721 0.2190; 0.0031 0.4951 0.4738; 0.9943 0.6534 0.7163; 0.3130 0.1521 0.2182; 0.4865 0.4109 0.2102; 0.4910 0.2391 0.4694; 0.4803 0.9282 0.2131; 0.4895 0.9387 0.7250; 0.8331 0.2372 0.9570; 0.6674 0.9993 0.4762; 0.8376 0.2437 0.4818; 0.6552 0.1737 0.7154; 0.8254 0.4116 0.7218; 0.6581 0.4978 0.9605; 0.8469 0.9227 0.2085; 0.6649 0.4915 0.4773; 0.8363 0.7522 0.4711; 0.6628 0.6565 0.7210", "Be": "0.0133 0.1633 0.2139; 0.1679 0.4030 0.2188; 0.1655 0.9243 0.2068; 0.1774 0.9692 0.7393; 0.3318 0.0142 0.9230; 0.3279 0.0169 0.5203; 0.3327 0.1765 0.7216; 0.4961 0.4140 0.7227; 0.3377 0.4964 0.9635; 0.3376 0.6412 0.7189; 0.6673 0.9935 0.9627; 0.8319 0.7579 0.9663", "Sn": "0.0086 0.4993 0.9673; 0.1679 0.7597 0.9305; 0.1674 0.7669 0.5054; 0.4893 0.2451 0.9627; 0.4998 0.7596 0.9504; 0.3167 0.6617 0.2114; 0.3342 0.4886 0.4776; 0.4989 0.7623 0.4860; 0.6699 0.1563 0.2176; 0.8435 0.4057 0.2198; 0.6728 0.6693 0.2111; 0.8383 0.9188 0.7344", "N": "0.0144 0.0078 0.1999; 0.1508 0.2557 0.2188; 0.0016 0.1654 0.4955; 0.1548 0.4064 0.5004; 0.0132 0.0043 0.7413; 0.1871 0.2452 0.7229; 0.0036 0.1734 0.9449; 0.1938 0.4207 0.9475; 0.0223 0.5009 0.2015; 0.1552 0.7725 0.2180; 0.0010 0.6599 0.4755; 0.1777 0.9390 0.5184; 0.9944 0.4879 0.7405; 0.1815 0.7094 0.7192; 0.9803 0.6811 0.9608; 0.1861 0.9325 0.9291; 0.3111 0.9866 0.2211; 0.4907 0.2437 0.1986; 0.3316 0.1559 0.4494; 0.5108 0.4023 0.4442; 0.3315 0.0304 0.7233; 0.4903 0.2611 0.7351; 0.3208 0.1495 0.9919; 0.4859 0.4293 0.9899; 0.3125 0.4825 0.2474; 0.4954 0.7583 0.2151; 0.3302 0.6686 0.4437; 0.4854 0.9353 0.4953; 0.3563 0.4984 0.6973; 0.4870 0.7383 0.7225; 0.3321 0.6494 0.9880; 0.5053 0.9374 0.9443; 0.6643 0.9790 0.2448; 0.8584 0.2294 0.2244; 0.6660 0.1688 0.4543; 0.8360 0.4148 0.4563; 0.6639 0.0095 0.6954; 0.8281 0.2481 0.7154; 0.6724 0.1459 0.9809; 0.8236 0.4073 0.9856; 0.6614 0.4928 0.2169; 0.8456 0.7569 0.2462; 0.6672 0.6603 0.4566; 0.8427 0.9194 0.4823; 0.6538 0.4891 0.7225; 0.8276 0.7386 0.6925; 0.6844 0.6700 0.9768; 0.8209 0.9090 0.9605"}}, "run_times": ["one route's r²SCAN+rVV10 relaxations and elastic bands in our DFT code, with starts and steps from PET-MAD (96 atoms): 1,239 s on 8 vCPUs (AMD EPYC 9755).", "a search for paths with PET-MAD, and its r²SCAN+rVV10 saddles in our DFT code, 2 runs (96 atoms): 2,691 to 4,330 s each on 16 vCPUs (AMD EPYC 9755, Intel Xeon 6975P-C).", "r²SCAN+rVV10 single points in our DFT code, with a search for lower electronic states and Bader charges (96 atoms): 832 s on 8 vCPUs (AMD EPYC 9755).", "the phases, bands and saddle relaxed again in r²SCAN, in our DFT code, with steps from PET-MAD (96 atoms): 706 s on 8 vCPUs (AMD EPYC 9755).", "r²SCAN single points in our DFT code, with a search for lower electronic states (96 atoms): 516 s on 8 vCPUs (AMD EPYC 9755).", "the phases, bands and saddle relaxed again in PBEsol, in our DFT code, with steps from PET-MAD (96 atoms): 520 s on 8 vCPUs (AMD EPYC 9755).", "PBEsol single points in our DFT code, with a search for lower electronic states (96 atoms): 434 s on 8 vCPUs (AMD EPYC 9755).", "the phases, bands and saddle relaxed again in LDA, in our DFT code, with steps from PET-MAD (96 atoms): 645 s on 8 vCPUs (AMD EPYC 9755).", "LDA single points in our DFT code, with a search for lower electronic states (96 atoms): 402 s on 8 vCPUs (AMD EPYC 9755).", "HSE06 single points in our DFT code, with a search for lower electronic states (96 atoms): 82 s on one H100.", "r²SCAN+rVV10 single points in our DFT code, with a search for lower electronic states and Berry phases (96 atoms): 242 s on 8 vCPUs (Intel Xeon 6975P-C).", "r²SCAN single points in our DFT code, with a search for lower electronic states and Berry phases (96 atoms): 279 s on 8 vCPUs (AMD EPYC 9755).", "PBEsol single points in our DFT code, with a search for lower electronic states and Berry phases (96 atoms): 142 s on 8 vCPUs (AMD EPYC 9755).", "LDA single points in our DFT code, with a search for lower electronic states and Berry phases (96 atoms): 129 s on 8 vCPUs (AMD EPYC 9755)."]}